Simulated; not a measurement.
{"formula": "TlPb2BrCl4", "space_group": "C2/m", "property": "orbital make-up of the electronic states", "method": {"name": "r²SCAN+rVV10, with Löwdin's projections of the states", "program": "our DFT code", "known_error": "In our tests on 61 crystals, our DFT code and VASP agreed within 0.05 eV on a centre and 1 point on a share nine times in ten, but another choice of orbitals often changes a share by 10 to 60% of itself, and typically moves a centre by 0.1 eV, or by 0.3 for an early metal's d and 0.7 for a metal's p."}, "notes": ["Our DFT code projects the states on free atoms' orbitals, made orthogonal by Löwdin's method, and our own script averages over energy, so counts and shares are approximate.", "A shell's centre is the mean energy of the middle 80% of its filled states, over all its element's atoms, and its marks are the means around their 10% and 90% points. Its count includes its share of the bonds, so a formally empty shell has one too.", "Energies are from the valence-band top, and states are counted down to −17 eV. A shell may have gaps between its marks, so its centre is a mean and needn't be a level. Weight in a distant band can pull a mark far out, and the centre too.", "The shares of the highest filled and the lowest empty state are means over any states that are degenerate with them. Those within 0.3 eV can differ, since a flatter band nearby can outweigh that state.", "The rest of the states lies in shells that aren't named, such as most elements' outer s, or in no orbital, as between the atoms.", "These states are calculated without spin–orbit coupling, which would split Br 4p, Pb 6p and Tl 6p.", "The remaining notes are on the crystal's structure and ground state.", "Without spin–orbit coupling, the gap in r²SCAN+rVV10 of a halide of Tl or Pb is typically about 10% too narrow.", "With spin–orbit coupling a gap in r²SCAN+rVV10 is usually too narrow, so it needn't be nearer the real one than the gap without."], "caution": "The crystal's structure or ground state is in some doubt; see the notes after the results.", "structure": {"cell": {"a": 14.351, "b": 4.183, "c": 8.088, "beta": 109.61}, "sites": [["Tl", "2a", 0, 0, 0], ["Pb", "4i", 0.1795, 0, 0.6994], ["Br", "2d", 0, 0.5, 0.5], ["Cl", "4i", 0.1885, 0, 0.3319], ["Cl", "4i", 0.3488, 0, 0.0496]], "relaxed_in": "r²SCAN+rVV10", "starting_structure": "a calculated one from the Alexandria database"}, "values": {"filled_shells": {"Tl 6s": {"electrons_per_atom": 1.9, "centre_eV": -3.09, "lower_mark_eV": -4.6, "upper_mark_eV": -0.3}, "Tl 6p": {"electrons_per_atom": 0.8, "centre_eV": null, "lower_mark_eV": null, "upper_mark_eV": -1.5}, "Pb 6s": {"electrons_per_atom": 2.0, "centre_eV": -6.35, "lower_mark_eV": -7.5, "upper_mark_eV": -1.1}, "Pb 6p": {"electrons_per_atom": 1.3, "centre_eV": null, "lower_mark_eV": null, "upper_mark_eV": -1.7}, "Br 4p": {"electrons_per_atom": 5.5, "centre_eV": -1.11, "lower_mark_eV": -2.8, "upper_mark_eV": -0.5}, "Cl 3p": {"electrons_per_atom": 5.4, "centre_eV": -2.13, "lower_mark_eV": -4.0, "upper_mark_eV": -0.8}}, "shares_within_0.3_eV_of_the_valence_band_top_percent": {"Cl 3p": 63, "Tl 6s": 24, "Br 4p": 8, "Pb 6s": 3, "Pb 6p": 1, "the rest": 1}, "shares_within_0.3_eV_of_the_conduction_band_bottom_percent": {"Pb 6p": 59, "Tl 6p": 19, "Cl 3p": 8, "Pb 6s": 2, "Br 4p": 1, "the rest": 12}, "shares_of_the_highest_filled_state_percent": {"Cl 3p": 71, "Tl 6s": 28, "the rest": 1}, "shares_of_the_lowest_empty_state_percent": {"Pb 6p": 42, "Tl 6p": 38, "Cl 3p": 5, "Pb 6s": 2, "the rest": 12}}, "ground_state": {"method": "r²SCAN+rVV10", "program": "our DFT code", "energy_above_hull_meV_per_atom": 45, "magnetic_order": "none"}, "notes_on_the_results": {"notes": ["Part of Tl 6p lies far down, among the s bands, which pull its lower mark down to −14.6 eV, and can pull its centre too, which comes out at −5.17 eV, so neither is given as a value.", "Part of Pb 6p lies far down, among the s bands, which pull its lower mark down to −14.4 eV, and can pull its centre too, which comes out at −4.39 eV, so neither is given as a value.", "The remaining notes are on the crystal's structure and ground state.", "The crystal's relaxation moved far from the starting structure."]}, "run_times": {"this_property": ["Our DFT code, r²SCAN+rVV10 single point with density of states (8 atoms, 196 k-points, 1,568-point k-mesh for the density of states): 28 s on 16 vCPUs (Intel Xeon)."]}}